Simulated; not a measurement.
{"film": "amorphous Ga₂O₃", "defect": "one added O", "series": "Added O atoms in amorphous Ga₂O₃, from site to site", "method": "Plane-wave PAW DFT in our DFT code, at the one k-point (¼, ¼, ¼) and at the film's own fixed lattice. r²SCAN found the structures, with the middle of a smooth cutoff at 330 eV in the searches and then at 540 eV. HSE06, DD-PBE0 and HISS are single points at those structures, at 510 eV. DD-PBE0 has 1/ε∞ = 0.307 of exact exchange, by the film's calculated ε∞, and HISS is a double range-separated hybrid. An even number of electrons was relaxed without spin, and then tested for a lower magnetic state in r²SCAN, but in the hybrids only at a peroxide's saddles with a narrow gap. \"HSE06, relaxed\" is no single point, but has each structure converged again in HSE06. At each charge DFT relaxed starting structures about the site. Where a first round of those gave a form of the wanted sort, with an even number of electrons, a learned potential proposed more. The lowest form of that sort was taken, which needn't be the lowest in the cell. Where hops were searched, it then settled, step by step, into any lower minimum that it reaches with its charge kept, either over less than 0.2 eV or, if that minimum is no hop away, by a way no higher than its lowest hop. The film wasn't annealed about it. At −2 the added O is an oxide ion like the rest, and is taken to be the one that is left over when all O are matched to the perfect film's sites by the least movement. At 0 two O are bonded, as a peroxide. The first starts lay within about 3.5 Å of the chosen O, and were followed wherever they relaxed to. The charge −1, which has one hole within 4.2 Å of the added O, was searched from their forms. A single hole counts as trapped if two atoms have at least 0.45 of its spin in r²SCAN, by Hirshfeld's moments. r²SCAN tends to spread a hole, and to distort the film too little about it. It may find none where a hybrid would, and the hybrids' single points may bind one too weakly. That, or a missed form, would make the correlation energy U too low. So a hole was also relaxed in HSE06 directly, with the metals pushed back from one O near the defect, and the spin set there. It began from r²SCAN's lowest minimum, or from the form with no hole, and r²SCAN's starts may include its result. In \"HSE06, relaxed\", levels and comparisons between sites take the lower of the two forms, unless that hole went over 4.2 Å away. Where it's over 0.1 eV the lower, those comparisons leave out the other methods' values that involve this charge, as a film's means always do. They leave out those values in every method where HSE06's hole didn't stay at the defect, and r²SCAN's lies over 0.2 eV above one that spread or went elsewhere. A formation energy has the Fermi level at the same method's conduction edge, counts O from ½O₂ at rest, and has Kumagai and Oba's correction for a charge's images. A level (q/q′) is the Fermi level at which those charges' lowest forms tie. Unless they say otherwise, levels are counted from the same method's conduction edge in the perfect cell, with its atoms at rest, so a positive one is in the band. The valence edge is that cell's highest filled level, and a level under it means that the holes would rather be in the band. Two charges' forms may lie at different places, and what is calculated from both then includes the energy of that move. The edges are from a 2×2×2 mesh through Γ. Electrons that spread over more than a quarter of the atoms are the band's, and give no value. Atoms' charges and spins, lengths and harmonic wavenumbers are r²SCAN's, the last with all but the defect's own atoms held. A free energy adds the ideal gases, those atoms' modes and an O₂'s spin states, less the chosen O's three modes for each O of the film that those atoms include or replace, and no other change in the film's vibrations or edges. To see whether the glass itself had relaxed, each of r²SCAN's forms was undone and relaxed, which can miss a gain. A form one hop away wasn't, and may include one. It's the end of a hop that was recorded, and others may end lower. In, Ga and Zn count as bonded to O, F or N within 2.65, 2.35 and 2.5 Å, and to Cl within 0.35 more. Two anions are bonded within 2.1 Å, or 2.3 with Cl. A metal's count of O leaves out an added O₂. Its bond to O is broken or made if it passes that length by 0.15 Å on both sides. Coordinates are in Å from the middle of the defect's anions, or from the O that has most of a lone hole, as are a form's distances to the chosen site and to other forms. The film's change leaves out any atom that is added or taken out, with its bonds.", "film's_making": "The film is modelled by 8 cubic, periodic and stoichiometric cells of 180 atoms, with no surface and no hydrogen of their own. A learned potential cooled each from a melt, at 10 K/ps from 1,900 to 700 K, at no pressure. r²SCAN relaxed the cells to zero pressure, though a cube keeps a shear stress of about 1 GPa, and aged them: it put a vacancy (neutral, and +2) or a proton at each O, or a hydride beside each metal atom, relaxed, undid that and relaxed again, and kept any form that was over 0.04 eV lower with no O–O or metal–metal bond. A wider search can still find lower ones. A sputtered or ALD film isn't made so, and its structure may differ.", "known_errors": "At 30 sites of ten such defects in three compositions, r²SCAN's search was repeated with up to twice the starts and other random shakes. Of their 55 forms, 51 kept their energy within 0.05 eV. The other four differed by 0.3 to 0.5 eV (20 to 35% of r²SCAN's mean gap), two each way, so a search can miss a lower form. In cells four times as large, relaxed again in r²SCAN at the lower cutoff and with no new search, 55 formation energies moved by 0.13 eV, and 39 levels by 0.12 (root mean squares; both about 9% of that gap). Those of charged added O, of two holes and of two trapped electrons moved by up to 0.5. At the same structures, 16 r²SCAN levels differed in VASP by 0.04 eV, and 47 formation energies by 0.08 (root mean squares; 3 and 6% of that gap). From each method's conduction edge, 27 two-electron levels of added O, and of N, F or Cl in an O's place, lay on average 0.60 eV higher in r²SCAN than in the RPA with G₀W₀'s edge, and 0.42 higher in HSE06 (20 and 14% of G₀W₀'s gap). DD-PBE0's and HISS's differed from the RPA's by 2 and 4% of it (root mean squares).", "lab_check": "No energy or level of this defect in an amorphous film was compared with a measurement, so those and their trends with composition are unchecked. We found no sound measured energy of a peroxide of In, Ga or Zn. In crystals, the enthalpies of making Li₂O₂, SrO₂ and BaO₂ from their metals' oxides and O₂ were compared with measured ones, at 298 K and with r²SCAN's harmonic modes. HSE06's were too high by 0.29 eV for each added O (a root mean square; 49% of their size), which misses our bar of 0.2 eV, DD-PBE0's by 49%, HISS's by 41% and r²SCAN's by 27%. HSE06's changes between metals were off by 17% of the measured changes, within our bar of 50%. HSE06's gap of amorphous InGaZnO₄ is 21% under measured ones, and DD-PBE0's and HISS's are 8 to 9% over.", "cell": {"atoms": "Ga72 O108", "side_Å": 12.95, "film's_density_g/cm³": 5.26}, "site": "cell 1, site 80, an O that was chosen at random, apart from its cell's others", "cell's_gap_eV": {"r²SCAN": 2.5, "HSE06": 3.66, "DD-PBE0": 4.97, "HISS": 4.72, "HSE06, relaxed": 3.69}, "calculated_static_permittivity_in_the_correction": 11.1, "charges": [{"charge": "0", "starting_structures": "48", "it_is": "a peroxide ion", "bonds": ["O–O at 1.457 Å"], "its_anions": [{"atom": "O", "its_metals_(and_how_many_O_each_has)": "Ga at 1.93 Å (4 O), Ga at 2.05 Å (5 O)", "Bader_charge_e": -0.73}, {"atom": "O", "its_metals_(and_how_many_O_each_has)": "Ga at 1.85 Å (4 O), Ga at 2.02 Å (5 O)", "Bader_charge_e": -0.71}], "from_the_chosen_site_Å": 2.77, "film's_change": {"furthest_move": "O by 0.62 Å", "move_over_0.5_Å": "1 O", "bonds_broken": "2 Ga–O", "bonds_made": "1 Ga–O"}, "atoms_within_3.5_Å_xyz": "O -0.64 0.29 0.18; O 0.64 -0.29 -0.18; Ga -0.06 1.27 1.73; Ga 0.54 -2.13 0.04; Ga 1.57 1.28 -1.05; Ga -2.33 -0.83 0.48; O 1.27 2.08 0.67; O -1.28 -2.31 -0.10; O 0.51 -0.26 2.60; O 0.11 1.50 -2.22; Ga -1.66 1.28 -1.89; O -2.79 0.75 -0.54; O 2.54 -0.22 -1.74; O 1.43 -2.77 1.50; O -2.59 -0.35 2.27", "its_own_atoms'_wavenumbers_cm⁻¹": [924, 667, 523, 365, 357, 244], "formation_energy_eV": {"r²SCAN": 1.09, "HSE06": 1.27, "DD-PBE0": 1.23, "HISS": 1.15, "HSE06, relaxed": 1.26}, "to_add_for_a_free_energy_eV": {"against": "0.2 bar of O₂"}}, {"charge": "−1", "starting_structures": "9", "its_anions": [{"atom": "O", "its_metals_(and_how_many_O_each_has)": "Ga at 2.01 Å (5 O), Ga at 2.01 Å (5 O), Ga at 2.02 Å (5 O), Ga at 2.02 Å (5 O)", "Bader_charge_e": -1.33}], "atoms_with_at_least_0.1_of_the_hole's_spin": [{"atom": "O", "its_metals_(and_how_many_O_each_has)": "Ga at 1.93 Å (5 O), Ga at 1.96 Å (6 O)", "Bader_charge_e": -0.86, "spin": 0.73, "is_the_defect's_own_atom": false}, {"atom": "O", "its_metals_(and_how_many_O_each_has)": "Ga at 1.88 Å (4 O), Ga at 1.91 Å (5 O), Ga at 1.93 Å (5 O)", "Bader_charge_e": -1.26, "spin": 0.13, "from_the_first_Å": 2.44, "is_the_defect's_own_atom": false}], "from_the_chosen_site_Å": 2.92, "film's_change": {"furthest_move": "O by 0.95 Å", "move_over_0.5_Å": "3 O", "bonds_broken": "2 Ga–O", "bonds_made": "3 Ga–O"}, "atoms_within_3.5_Å_xyz": "O 0.00 0.00 0.00; Ga -1.77 -0.90 0.31; Ga 0.85 -1.72 0.59; Ga -0.81 0.84 -1.64; Ga 0.11 0.89 1.81; O -1.75 -0.79 -1.60; O -1.77 0.46 1.71; O 1.31 -0.60 2.06; O -0.85 -2.39 1.04; O 1.25 -2.09 -1.26; O 0.63 1.95 -1.92; O -0.05 2.68 1.03; O -2.01 2.00 -0.78; Ga 0.80 3.14 -0.53; O 2.55 1.79 1.48; Ga 3.02 0.01 1.75; O 0.40 -0.90 -3.35", "formation_energy_eV": {"r²SCAN": -0.26, "HSE06": -0.17, "DD-PBE0": -0.75, "HISS": -0.65, "HSE06, relaxed": -0.19}, "of_which_the_images'_correction_in_r²SCAN_eV": 0.11, "the_hole_as_it_relaxed_in_HSE06_directly,_with_that_method's_lengths_and_spins": {"its_anions": [{"atom": "O", "its_metals_(and_how_many_O_each_has)": "Ga at 1.99 Å (5 O), Ga at 2.01 Å (5 O), Ga at 2.01 Å (5 O), Ga at 2.02 Å (5 O)"}], "atoms_with_at_least_0.1_of_the_hole's_spin": [{"atom": "O", "its_metals_(and_how_many_O_each_has)": "Ga at 1.95 Å (5 O), Ga at 1.98 Å (5 O)", "spin": 0.81, "is_the_defect's_own_atom": false}], "from_the_chosen_site_Å": 2.93, "from_the_other_charges'_forms_Å": {"0": 3.5, "−2": 0.0}, "film's_change": {"furthest_move": "O by 0.94 Å", "move_over_0.5_Å": "3 O", "bonds_broken": "2 Ga–O", "bonds_made": "3 Ga–O"}, "formation_energy_eV": {"HSE06, relaxed": -0.19}}}, {"charge": "−2", "starting_structures": "39", "it_is": "an oxide ion", "its_anions": [{"atom": "O", "its_metals_(and_how_many_O_each_has)": "Ga at 1.97 Å (5 O), Ga at 1.98 Å (5 O), Ga at 2.01 Å (5 O), Ga at 2.08 Å (5 O)", "Bader_charge_e": -1.34}], "from_the_chosen_site_Å": 2.94, "film's_change": {"furthest_move": "O by 0.98 Å", "move_over_0.5_Å": "3 O", "bonds_broken": "1 Ga–O", "bonds_made": "3 Ga–O"}, "atoms_within_3.5_Å_xyz": "O 0.00 0.00 0.00; Ga -1.72 -0.92 0.31; Ga -0.76 0.83 -1.63; Ga 0.12 0.87 1.81; Ga 0.93 -1.77 0.57; O 1.34 -0.57 2.03; O -1.74 -0.78 -1.61; O -1.75 0.44 1.74; O -0.80 -2.41 1.02; O 0.67 1.96 -1.90; O -0.01 2.67 1.06; O 1.72 -2.07 -1.09; O -1.96 2.02 -0.76; Ga 0.84 3.15 -0.51; O 0.43 -0.87 -3.34", "its_own_atoms'_wavenumbers_cm⁻¹": [572, 463, 440], "highest_filled_Kohn–Sham_level,_where_it's_over_the_valence_edge_and_lies_at_the_defect,_from_the_conduction_edge_eV": {"r²SCAN": -1.93, "HSE06": -3.06, "DD-PBE0": -4.35, "HISS": -4.09, "HSE06, relaxed": -3.1}, "formation_energy_eV": {"r²SCAN": -2.07, "HSE06": -2.36, "DD-PBE0": -3.49, "HISS": -3.29, "HSE06, relaxed": -2.41}, "of_which_the_images'_correction_in_r²SCAN_eV": 0.47, "to_add_for_a_free_energy_eV": {"against": "0.2 bar of O₂"}}], "between_the_charges'_forms_in_r²SCAN_Å": {"0 and −1": 3.5, "0 and −2": 3.6, "−1 and −2": 0.0}, "levels_from_the_conduction_edge_eV": {"(0/−2)": {"r²SCAN": -1.58, "HSE06": -1.82, "DD-PBE0": -2.36, "HISS": -2.22, "HSE06, relaxed": -1.84}, "(0/−1)": {"r²SCAN": -1.34, "HSE06": -1.44, "DD-PBE0": -1.98, "HISS": -1.79, "HSE06, relaxed": -1.45}, "(−1/−2)": {"r²SCAN": -1.81, "HSE06": -2.19, "DD-PBE0": -2.73, "HISS": -2.64, "HSE06, relaxed": -2.22}}, "those_levels_over_the_valence_edge_eV": {"(0/−2)": {"r²SCAN": 0.93, "HSE06": 1.85, "DD-PBE0": 2.61, "HISS": 2.51, "HSE06, relaxed": 1.86}, "(0/−1)": {"r²SCAN": 1.16, "HSE06": 2.22, "DD-PBE0": 2.98, "HISS": 2.93, "HSE06, relaxed": 2.24}, "(−1/−2)": {"r²SCAN": 0.7, "HSE06": 1.47, "DD-PBE0": 2.23, "HISS": 2.08, "HSE06, relaxed": 1.48}}, "correlation_energy_U,_the_second_electron's_level_less_the_first's_eV": {"r²SCAN": -0.47, "HSE06": -0.75, "DD-PBE0": -0.75, "HISS": -0.85, "HSE06, relaxed": -0.76}, "stablest_of_these_charges_at_the_conduction_edge,_before_any_hop": {"r²SCAN": "−2", "HSE06": "−2", "DD-PBE0": "−2", "HISS": "−2", "HSE06, relaxed": "−2"}, "those_methods_agree_on_it": true, "note_on_the_runs": "A run of rough relaxations has up to four, with the time of all and the steps of the longest.", "run_times": ["rough r²SCAN relaxations of a search, in our DFT code, 36 runs (180 to 181 atoms): 142 to 1,785 s each on 4 vCPUs (AMD EPYC, Intel Xeon).", "relaxations with a learned potential, and not DFT, 2 runs (181 atoms): 5 to 6 s each on one shared H100.", "r²SCAN relaxation and single point, in our DFT code, 3 runs (181 atoms): 373 to 733 s each on 8 vCPUs (Intel Xeon).", "single points in HSE06, DD-PBE0, HISS, with the search for lower states, in our DFT code, 3 runs (181 atoms): 41 to 100 s each on one H100.", "HSE06 relaxation and single point, in our DFT code, 4 runs (181 atoms): 23 to 57 s each on one H100.", "r²SCAN force constants by finite differences, in our DFT code, 2 runs (181 atoms): 301 to 1,060 s each on 8 vCPUs (Intel Xeon).", "the molecule O₂ in each method, in our DFT code (2 atoms): 46 s on one H200.", "r²SCAN force constants by finite differences, in our DFT code (180 atoms): 11 s on one H200.", "rough r²SCAN relaxations of a search, in our DFT code (180 atoms): 8 s on one H200.", "r²SCAN relaxation and single point, in our DFT code (180 atoms): 22 s on one H200.", "single points in HSE06, DD-PBE0, HISS, with the search for lower states, in our DFT code (180 atoms): 41 s on one H200.", "HSE06 relaxation and single point, in our DFT code (180 atoms): 21 s on one H200.", "single points in r²SCAN, HSE06, DD-PBE0, HISS, with the search for lower states, in our DFT code (180 atoms): 126 s on one H200.", "single points in HSE06, with the search for lower states, in our DFT code (180 atoms): 99 s on one H200."]}